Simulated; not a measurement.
{"formula": "La2RhIrB2N2", "space_group": "P-4m2", "property": "electron–phonon coupling and superconductivity", "method": {"name": "Harmonic phonons and their coupling to the electrons by linear response in r²SCAN, without spin–orbit coupling, and then the isotropic Eliashberg equations, with an assumed μ* of 0.13, the conventional value (arXiv:cond-mat/9604124), which we take at the phonons' root mean square energy", "program": "dft", "known_error": "In our tests on 39 superconductors it gave 0.3 to 5.5 times the measured transition temperature, and typically 1.3 times, on 20 its λ was typically 1.5 times the value inferred from experiment, and a few metals that hardly superconduct, or don't, got transitions of up to 12 K."}, "notes": ["The mesh of phonons stands for a supercell 12 Å wide. The electrons' smearing of 0.4 eV, with which the phonons were calculated, can hide a weak charge-density wave. For the sums over the Fermi surface, the phonons and their coupling were interpolated onto a much denser mesh.", "Spin–orbit coupling is left out, which may matter with Ir.", "A transition temperature of zero means that none was found down to 0.1 K."], "caution": "Some of these results are doubtful; see the notes after them.", "values": {"electron_phonon_coupling_lambda": 0.26, "lambda_by_the_element_that_moves": {"La": 0.08, "Rh": 0.03, "Ir": 0.04, "B": 0.06, "N": 0.05}, "three_lowest_branches_share_of_lambda_percent": 22, "most_strongly_coupled_share_of_the_zone_that_gives_half_of_lambda_percent": 32, "superconducting_temperature_K": 0.0, "superconducting_temperature_at_other_mu_star_K": {"0.10": 0, "0.16": 0}, "superconducting_temperature_anisotropic_K": 0.0, "sommerfeld_coefficient_with_phonon_enhancement_mJ_per_K2_per_mol_of_formula_units": 4.3, "states_of_both_spins_at_fermi_level_per_eV_per_atom": 0.18, "plasma_energy_eV": 3.7, "root_mean_square_fermi_speed_1e6_m_per_s": 0.63, "coupling_weighted_logarithmic_mean_phonon_energy_meV": 25, "coupling_weighted_root_mean_square_phonon_energy_meV": 44, "lambda_times_mean_square_phonon_energy_meV2": 510, "phonon_energy_below_which_half_of_lambda_lies_meV": 21, "highest_phonon_energy_meV": 120}, "structure": {"cell": {"a": 3.878, "c": 7.523}, "sites": [["La", "2g", 0, 0.5, 0.3273], ["Rh", "1a", 0, 0, 0], ["Ir", "1b", 0.5, 0.5, 0], ["B", "2g", 0, 0.5, 0.856], ["N", "2g", 0, 0.5, 0.6596]], "relaxed_in": "r²SCAN", "starting_structure": "a calculated one from the Open Quantum Materials Database"}, "ground_state": {"method": "r²SCAN", "program": "dft", "energy_above_hull_meV_per_atom": 0, "magnetic_order": "none"}, "notes_on_the_results": {"notes": ["With an eighth of the points on the mesh for the Fermi surface, λ comes out within 1%. The full mesh's density of states is within 3% of the converged one. The phonons' own mesh wasn't refined. At q = (0.5, 0, 0), q = (0.5, 0, 0.5), q = (0.5, 0.5, 0) and q = (0.5, 0.5, 0.5) in the reciprocal axes of the cell that is given, where a distortion would double the primitive cell, the phonons are merely interpolated, so an instability there could be missed."]}, "run_times": {"this_property": ["r²SCAN single point, 2 runs (8 atoms): 7 s (72 k-points) and 24 s (810 k-points) on 4 vCPUs (Intel Xeon).", "r²SCAN relaxation (8 atoms, 384 k-points, 3 steps): 23 s on 4 vCPUs (Intel Xeon).", "r²SCAN DFPT electron–phonon coupling with its ground state, Boltzmann resistivity and Eliashberg equations (8 atoms, 486 k-points, 18-point q-mesh, 9,216-point fine k- and q-mesh): 17 min on 60 vCPUs (Intel Xeon).", "Together these used 17 vCPU-hours."]}}